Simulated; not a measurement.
{"formula": "Hf2VNi2Pd2As4", "space_group": "Pm", "property": "magnetic ground state among collinear orders", "method": {"name": "r²SCAN", "program": "dft", "known_error": "On metals of V to Ni other than oxides and halides in our tests, it told rightly whether a magnet has a net moment or is an antiferromagnet in 82 of 96, made strong magnets' net moments 14% too large on average, and gave moments to 13 of 22 that have no magnetic order. Its competing phases and elements may have used any of our builds. Put on one zero, their energies agreed within 0.13 meV per atom in nine of ten, but about one magnetic run in fifty ended in another state."}, "notes": ["The moments are spins alone, and a site's is that within a sphere whose radius is about 0.4 of its atom's shortest bond.", "A label such as Ni1 counts that element's sites, in the structure's order.", "The values with spin–orbit coupling rest on a further run, with no atom moved and the spins started along c. All the others leave it out.", "Plain r²SCAN's moments in the antiferromagnetic metals that we tested were about right where the measured ones are large, but 1 to 2 μB too high where those are about 2 μB or less. Plain r²SCAN also gives moments, small or large, to many metals that have no magnetic order."], "caution": "Some of these results are doubtful; see the notes after them.", "values": {"magnetic_order": "antiferromagnetic", "kind_of_order_is_decided_in_this_method": true, "net_moment_μB_per_formula_unit": 0.0, "site_moments_μB": {"V": [1.69, -1.69], "Ni1": [0.07, -0.07], "Ni2": [0.14, -0.14], "Pd2": [0.03, -0.03], "As1": [0.04, -0.04], "As3": [0.03, -0.03], "As4": [0.06, -0.06]}, "with_spin_orbit": {"sizes_of_spin_moments_μB": {"V": 1.69}}, "without_it_on_the_same_k_points": {"sizes_of_spin_moments_μB": {"V": 1.69}}, "list_of_orders": [{"order": "the ground state's order (spins opposed in none of the V–V pairs at 3.84 Å, none at 6.34 Å and all at 7.34 Å)", "energy_meV_per_magnetic_atom": -2.0}, {"order": "parallel spins", "energy_meV_per_magnetic_atom": 0}, {"order": "spins opposed in none of the V–V pairs at 3.84 Å, half at 6.34 Å and none at 7.34 Å", "energy_meV_per_magnetic_atom": 10.8}, {"order": "spins opposed in none of the V–V pairs at 3.84 Å, all at 6.34 Å and none at 7.34 Å", "energy_meV_per_magnetic_atom": 21}, {"order": "spins opposed in all of the V–V pairs at 3.84 Å, none at 6.34 Å and none at 7.34 Å", "energy_meV_per_magnetic_atom": 44}]}, "structure": {"cell": {"a": 6.342, "b": 3.842, "c": 7.345, "beta": 90.75}, "sites": [["Hf", "1a", 0, 0, 0], ["Hf", "1b", 0.0767, 0.5, 0.6121], ["V", "1a", 0.5155, 0, 0.1293], ["Ni", "1a", 0.9111, 0, 0.3596], ["Ni", "1b", 0.1565, 0.5, 0.2495], ["Pd", "1a", 0.3901, 0, 0.7302], ["Pd", "1b", 0.6924, 0.5, 0.8731], ["As", "1a", 0.2952, 0, 0.4025], ["As", "1a", 0.7844, 0, 0.6614], ["As", "1b", 0.2948, 0.5, 0.9511], ["As", "1b", 0.77, 0.5, 0.2161]], "relaxed_in": "r²SCAN", "starting_structure": "a calculated one from the Open Quantum Materials Database"}, "ground_state": {"method": "r²SCAN", "program": "dft", "energy_above_hull_meV_per_atom": 21}, "notes_on_the_results": {"notes": ["By their coarse meshes of k-points, the list's energies can be several meV off.", "Spins are parallel out to 6.34 Å, and opposed in all of the V–V pairs at 7.34 Å and in none at 7.42 Å. The spins form alternating (001) layers, 7.3 Å apart.", "This is the lowest state found from ten collinear starts. The list's distances and energies, per V, are from rougher runs with fewer k-points, on the structure relaxed from parallel spins. With the full k-points, and relaxed only where that promised a gain, this state lies 4.7 meV per V below parallel spins. Relaxing this order promised next to no gain, so its structure is the one to which the parallel start relaxed. The list leaves out further states, from +26 up."]}}